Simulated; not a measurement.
{"formula": "GeSe", "space_group": "I4/m", "property": "electric field gradients and quadrupole couplings", "method": {"name": "r²SCAN+rVV10", "program": "dft", "known_error": "In our tests on 74 crystals, 83 quadrupole couplings of various elements lay typically 10% from the measured ones, and within 25% four times in five, though small ones can be far off."}, "notes": ["The gradients are for atoms at rest. Vzz is the tensor's principal value of largest size. A coupling is the size of eQVzz/h, for the isotope's tabulated quadrupole moment Q (Stone, IAEA, INDC(NDS)-0833, 2021).", "The remaining notes are on the crystal's structure and ground state.", "The gap in r²SCAN+rVV10 is typically 20 to 30% too narrow, by our tests."], "caution": "The crystal's structure or ground state is in some doubt; see the notes after the results.", "structure": {"cell": {"a": 11.08, "c": 3.642}, "sites": [["Ge", "8h", 0.1151, 0.2132, 0], ["Se", "8h", 0.1358, 0.6589, 0]], "relaxed_in": "r²SCAN+rVV10", "starting_structure": "a calculated one from the Alexandria database"}, "values": {"sites": {"Ge": {"Vzz_1e21_V_per_m2": -7.97, "asymmetry": 0.59, "Vzz_axis": "at right angles to c", "isotope": "73Ge", "quadrupole_coupling_size_MHz": 37.8, "highest_NQR_line_MHz": 6.11}, "Se": {"Vzz_1e21_V_per_m2": -8.58, "asymmetry": 0.22}}}, "ground_state": {"method": "r²SCAN+rVV10", "program": "dft", "energy_above_hull_meV_per_atom": 135, "magnetic_order": "none"}, "notes_on_the_results": {"notes": ["By Löwdin's projections, Ge's p orbital along the axis of Vzz holds 0.80 electrons, and the two across it 0.61 each on average. These counts move charge from anions to cations, so they compare only between sites with like neighbours, and to about 0.03 electron. In our tests an imbalance of under 0.2 electron followed the gradient poorly.", "The remaining notes are on the crystal's structure and ground state.", "The crystal lies 135 meV per atom above another structure of this formula, one from Alexandria in space group R-3m, whose strongest bonds, judged by their lengths, form layers.", "Another structure of this formula, a measured one (COD 1528768) in space group Pnma, whose strongest bonds, judged by their lengths, form layers, lies 106 meV per atom below the crystal."]}, "run_times": {"this_property": ["r²SCAN+rVV10 single point with electric field gradients (8 atoms, 160 k-points): 30 s on 4 vCPUs (Intel Xeon).", "r²SCAN+rVV10 single point (8 atoms, 160 k-points): 38 s on 4 vCPUs (Intel Xeon).", "Together these used 4.5 vCPU-minutes."]}}